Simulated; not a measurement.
{"formula": "CeFe4P12", "space_group": "Im-3", "property": "relaxed structure and ground state", "method": {"name": "AM05", "program": "VASP 6.6.1", "in_general": "The crystal is relaxed with density functional theory in VASP, a plane-wave PAW code, using AM05, a GGA functional, with spin. DFT starts from a learned potential's guess (PET-MAD or PET-OMat) where that lies near the starting structure, and from the starting structure too where the guess goes far. A few collinear magnetic orders are tried wherever a moment survives, and the relaxation keeps the starting symmetry unless such an order lowers it. All this is at 0 K, for perfectly ordered crystals, without zero-point energy, spin–orbit coupling, a Hubbard U or long-range dispersion forces. VASP gives the energies, forces and stresses, and our own optimiser moves the atoms and the cell, with the stress corrected for the finite cutoff."}, "notes": ["Ce's 4f electrons are in the valence. Functionals often place such levels poorly, and we haven't tested AM05 on them."], "structure": {"cell": {"a": 7.674}, "sites": [["Ce", "2a", 0, 0, 0], ["Fe", "8c", 0.25, 0.25, 0.25], ["P", "24g", 0, 0.1529, 0.3505]], "relaxed_in": "AM05", "starting_structure": "a calculated one from the Materials Project", "before_relaxation": {"space_group": "Im-3", "cell": {"a": 7.751}, "sites": [["Ce", "2a", 0, 0, 0], ["Fe", "8c", 0.25, 0.25, 0.25], ["P", "24g", 0, 0.1509, 0.3515]]}}, "values": {"volume_Å3_per_atom": 13.29, "density_g_per_cm3": 5.4, "formation_energy_eV_per_atom": -0.793, "band_gap_eV": 0.45, "least_direct_gap_eV": 0.54, "magnetic_order": "none"}, "notes_on_the_results": {"notes": ["Relaxed CeFe₄P₁₂: space group Im-3, 17 atoms in the primitive cell, 13.29 Å³ per atom, 5.40 g/cm³", "Neighbours: Ce has 12 P at 2.93 Å and 8 Fe at 3.32 Å [distorted CeP₁₂ icosahedron]. Fe has 6 P at 2.20 Å and 2 Ce at 3.32 Å [FeP₆ octahedron, angles 83 to 97°]. P has 2 Fe at 2.20 Å, 2 P at 2.29 and 2.35 Å and 1 Ce at 2.93 Å. The shortest Fe–Fe distance is 3.84 Å.", "Formation energy: −0.793 eV per atom, from fcc Ce (space group Fm-3m), hcp Fe (space group P6_3/mmc, antiferromagnetic in AM05, unlike the real metal; AM05 puts this form 46 meV per atom lower than bcc Fe) and black P (space group Cmce; measured enthalpies usually start from red P or else from white P, which lies higher).", "Magnetism: no moments. No lower state came from starting with parallel or opposed spins.", "Band gap (AM05): 0.45 eV, indirect, from Γ to N. The least direct gap is 0.54 eV, at Γ."]}, "run_times": {"this_calculation": ["VASP, AM05 single point, 9 runs: from 1.9 min (17 atoms, 32 k-points, light settings) to 28 min (34 atoms, 54 k-points, spin-polarised, light settings) on 32 vCPUs (AMD EPYC), summing to 1.8 h.", "The learned potential PET-OMat, finite-difference Hessian to precondition DFT's relaxation (17 atoms): 11 s on 4 vCPUs (Intel Xeon).", "VASP, AM05 relaxation (17 atoms, 4×4×4 k-mesh, 6 steps): 15 min on 32 vCPUs (AMD EPYC).", "VASP, AM05 single point with band energies (17 atoms, 5×5×5 k-mesh, bands at 45 k-points): 6.7 min on 32 vCPUs (AMD EPYC).", "Together these used 71 vCPU-hours."]}}